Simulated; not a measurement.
{"formula": "K6I2Br3", "space_group": "C2/m", "property": "relaxed structure and formation energy", "method": {"name": "r²SCAN+rVV10", "program": "dft"}, "notes": ["A learned potential took the relaxation's first steps, and DFT finished it. No distortion of lower symmetry was looked for, except any that an order of spins or orbitals brings, so the crystal may be unstable against one.", "The values with spin–orbit coupling rest on a further run, with no atom moved and the spins started along c. All the others leave it out.", "A label such as K1 counts that element's sites, in the structure's order.", "The formation energy is relative to bcc K, solid I₂ and solid Br₂.", "Our list of phases has no other structure of this formula, so none was compared.", "Its gap is called direct or indirect in the zone of the magnetic cell, which is twice as large as the crystal's primitive cell and folds its bands.", "r²SCAN+rVV10 can choose the wrong magnetic order, or give one to a crystal that really has none."], "values": {"formation_energy_eV_per_atom": -1.652, "energy_above_hull_meV_per_atom": 43, "cohesive_energy_eV_per_atom": 2.82, "band_gap_eV": 0.49, "gap_is_direct": false, "least_direct_gap_eV": 0.77, "density_g_per_cm3": 2.63, "volume_Å3_per_atom": 41.73, "magnetic_order": "antiferromagnetic", "kind_of_order_is_decided_in_this_method": true, "net_moment_μB_per_formula_unit": 0.0, "formation_energy_with_spin_orbit_eV_per_atom": -1.645, "band_gap_with_spin_orbit_eV": 0.49, "dimensions_of_bonding": 3, "is_polar": false, "nearest_neighbours_Å": {"K–Br": 3.28, "K–I": 3.46}, "neighbours": {"K1": "3 Br (2 at 3.31 and 1 at 3.37 Å) and 2 I at 3.46 Å [KBr₃I₂ square pyramid]", "K2": "3 Br (2 at 3.28 and 1 at 3.34 Å) and 2 I at 3.46 Å [KBr₃I₂ square pyramid]", "I": "6 K at 3.46 Å", "Br1": "6 K (4 at 3.28 and 2 at 3.37 Å)", "Br2": "6 K (2 at 3.28, 2 at 3.31 and 2 at 3.34 Å)"}, "lowest_mixture_of_other_formulas": [{"formula": "KBr", "space_group": "Fm-3m", "share_of_atoms": 0.545, "formation_energy_eV_per_atom": -1.979, "structure_is_from": "the Materials Project"}, {"formula": "KI", "space_group": "Fm-3m", "share_of_atoms": 0.364, "formation_energy_eV_per_atom": -1.693, "structure_is_from": "the Materials Project"}, {"formula": "K", "share_of_atoms": 0.091}], "energy_above_that_mixture_meV_per_atom": 43}, "structure": {"cell": {"a": 8.246, "b": 14.276, "c": 8.271, "beta": 109.46}, "sites": [["K", "4i", 0.264, 0, 0.2645], ["K", "8j", 0.2501, 0.1622, 0.7365], ["I", "4g", 0, 0.1663, 0], ["Br", "2c", 0, 0, 0.5], ["Br", "4h", 0, 0.3302, 0.5]], "relaxed_in": "r²SCAN+rVV10", "before_relaxation": {"source": "a calculated one from the Alexandria database", "space_group": "C2/m", "cell": {"a": 8.42, "b": 14.582, "c": 8.5, "beta": 109.3}, "sites": [["K", "4i", 0.2598, 0, 0.2652], ["K", "8j", 0.2474, 0.1643, 0.7348], ["I", "4g", 0, 0.1666, 0], ["Br", "2c", 0, 0, 0.5], ["Br", "4h", 0, 0.3329, 0.5]]}}, "notes_on_the_results": {"notes": ["The hull is built from a list of measured and predicted phases of these elements, in the same method. Most of those were relaxed by a learned potential and then loosely by DFT, which in a few left the potential's cell as it was. Unlike the crystal, the competing phases and elements weren't searched for opposed orders of spins that no one atom holds, which could lower some of them.", "Each spin is spread over several atoms or lies between them. The spin density's absolute value adds up to 0.93 μB per formula unit, and the moments within atomic spheres, without their signs, to 0.10. The state that counts as parallel spins has a net moment of 1.00 μB per formula unit."], "on_the_method": {"known_error": "On compounds with a large volume per atom in our tests, it missed measured formation enthalpies by 0.06 eV per atom and volumes by 1.7% on average. Its competing phases and elements may have used any of our builds. Put on one zero, their energies agreed within 0.13 meV per atom in nine of ten, but about one magnetic run in fifty ended in another state."}}, "run_times": {"relaxation_and_ground_state": ["The learned potential PET-MAD, first guess at the structure, which DFT may not use (11 atoms): 7 s on 4 vCPUs (AMD EPYC).", "r²SCAN+rVV10 single point, 2 runs (11 atoms): 15 s (3×3×3 k-mesh, spin-polarised) and 16 s (36 k-points, light settings) on 4 vCPUs (Intel Xeon).", "r²SCAN+rVV10 single point, 7 runs (spin-polarised, light settings): from 4 s (11 atoms, 36 k-points) to 11 s (22 atoms, 18 k-points) on 16 vCPUs, summing to 59 s.", "r²SCAN+rVV10 relaxation, 5 runs (11 atoms): from 9 s (100 k-points, 5 steps) to 28 s (6×6×6 k-mesh, spin-polarised, 2 steps) on 16 vCPUs, summing to 85 s.", "r²SCAN+rVV10 single point, 16 runs (spin-polarised, light settings): from 13 s (11 atoms, 42 k-points) to 99 s (22 atoms, 18 k-points) on 4 vCPUs, summing to 16 min.", "r²SCAN+rVV10 single point, 6 runs (22 atoms, spin-polarised): from 46 s to 3.2 min (both of those: 108 k-points) on 16 vCPUs, summing to 8.3 min.", "r²SCAN+rVV10 relaxation (22 atoms, 108 k-points, spin-polarised, 2 steps): 68 s on 16 vCPUs (Intel Xeon).", "r²SCAN+rVV10 single point with band energies, 3 runs (22 atoms, spin-polarised): from 30 s (18 k-points, bands at 12 k-points) to 1.7 min (108 k-points, bands at 117 k-points) on 16 vCPUs (Intel Xeon), summing to 3.6 min.", "r²SCAN+rVV10+SOC single point with band energies (22 atoms, 18 k-points, bands at 12 k-points): 8.0 min on 16 vCPUs (Intel Xeon).", "Together these used 7.4 vCPU-hours."]}}